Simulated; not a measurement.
{"formula": "Na2CdGe2S6", "space_group": "Cc", "property": "relaxed structure and ground state", "method": {"name": "B3LYP", "program": "dft", "in_general": "The crystal is relaxed with density functional theory in a plane-wave PAW code, using B3LYP, a hybrid functional that was fitted to molecules, with a fifth of exact exchange, with spin. DFT starts from a learned potential's guess (PET-MAD or PET-OMat) where that lies near the starting structure, and from the starting structure too where the guess goes far. A few collinear magnetic orders are tried wherever a moment survives, and the relaxation keeps the starting symmetry unless such an order lowers it. All this is at 0 K, for perfectly ordered crystals, without zero-point energy, spin–orbit coupling, a Hubbard U or long-range dispersion forces. Here r²SCAN relaxes each crystal first and searches its magnetic orders. B3LYP then relaxes it again on a coarser k-mesh, and its energy is corrected to the usual mesh by the change that r²SCAN shows between the two. In HSE06, where we tested it, that leaves an error of about 2 meV per atom in an insulator, and up to 20 in a metal. Where both functionals give a crystal no moments and a gap of over 0.15 eV, and r²SCAN shows that the coarser mesh displaces its structure, that is corrected in the same way."}, "values": {"volume_Å3_per_atom": 26.37, "density_g_per_cm3": 2.84, "formation_energy_eV_per_atom": -0.808, "band_gap_eV": 3.5, "least_direct_gap_eV": 3.5, "magnetic_order": "none"}, "structure": {"cell": {"a": 7.597, "b": 12.941, "c": 11.98, "beta": 99.9}, "sites": [["Na", "4a", 0, 0.0315, 0], ["Na", "4a", 0.0838, 0.2939, 0.656], ["Cd", "4a", 0.1371, 0.2457, 0.3068], ["Ge", "4a", 0.0129, 0.637, 0.5321], ["Ge", "4a", 0.335, 0.022, 0.7798], ["S", "4a", 0.076, 0.051, 0.2871], ["S", "4a", 0.0805, 0.4304, 0.8688], ["S", "4a", 0.2667, 0.3351, 0.1467], ["S", "4a", 0.329, 0.1839, 0.8301], ["S", "4a", 0.3339, 0.2735, 0.5031], ["S", "4a", 0.3743, -0.0038, 0.5963]], "relaxed_in": "B3LYP", "starting_structure": "a measured one from the Crystallography Open Database", "before_relaxation": {"space_group": "Cc", "cell": {"a": 7.312, "b": 12.672, "c": 11.528, "beta": 98.87}, "sites": [["Na", "4a", 0, 0.0115, 0], ["Na", "4a", 0.1003, 0.3, 0.6318], ["Cd", "4a", 0.1667, 0.2487, 0.2923], ["Ge", "4a", 0.0409, 0.6372, 0.5148], ["Ge", "4a", 0.3569, 0.0246, 0.7662], ["S", "4a", 0.0958, 0.0547, 0.2756], ["S", "4a", 0.1126, 0.4341, 0.8487], ["S", "4a", 0.3017, 0.3436, 0.1314], ["S", "4a", 0.3496, 0.1869, 0.8219], ["S", "4a", 0.3713, 0.2794, 0.4874], ["S", "4a", 0.3872, 0.0006, 0.5772]]}}, "measured": ["Measured at an unlisted temperature: a = 7.312 Å, b = 12.672 Å, c = 11.528 Å and β = 98.87° (Li et al., Dalton Transactions, 2017; COD 7041835). The relaxed volume is 9.9% larger. In the measured cell, the relaxed fractional coordinates put the farthest atom 0.36 Å from its measured place. One Na atom's 6 nearest S in the measured crystal lie at a mean of 3.01 Å, and in the relaxed one the same atoms lie at a mean of 3.22 Å. Either the calculation or the measurement may be at fault, since published coordinates are often much less sure than the cell."], "notes_on_the_results": {"notes": ["Relaxed Na₂CdGe₂S₆: space group Cc, 22 atoms in the primitive cell, 26.37 Å³ per atom, 2.84 g/cm³", "Neighbours: Na1 has 5 S (3 at 2.83 to 2.91 and 2 at 3.40 to 3.55 Å) [1 more S at 3.71 Å]. Na2 has 5 S at 2.87 to 3.11 Å. Cd has 4 S at 2.56 to 2.59 Å [CdS₄ tetrahedron, angles 102 to 117°]. Ge1 and Ge2 have 4 S at 2.18 to 2.31 Å [GeS₄ tetrahedron, angles 98 to 115°]. S1 has 1 Ge at 2.20 Å, 1 Cd at 2.56 Å (Ge–S–Cd 106°) and 2 Na at 2.91 and 3.40 Å. S2 has 2 Ge at 2.28 and 2.31 Å (108° apart) and 2 Na at 3.11 and 3.55 Å. S3 and S4 have 1 Ge at 2.18 to 2.20 Å, 1 Cd at 2.57 to 2.58 Å (Ge–S–Cd 98 to 104°) and 1 Na at 2.92 Å. S5 has 1 Ge at 2.22 Å, 1 Cd at 2.59 Å and 2 Na at 2.83 and 2.87 Å. S6 has 2 Ge at 2.29 and 2.30 Å (110° apart) and 2 Na at 2.90 and 3.08 Å. The shortest Cd–Ge distance is 3.60 Å, Ge–Ge 3.71 Å and Na–Ge 3.91 Å.", "Formation energy: −0.808 eV per atom, from bcc Na (space group Im-3m), hcp Cd (space group P6_3/mmc), Ge (space group Fd-3m) and orthorhombic S₈ (space group Fddd).", "Magnetism: no moments.", "r²SCAN had relaxed the crystal to 24.39 Å³ per atom.", "Band gap (B3LYP): 3.50 eV, direct, at Γ. On this structure r²SCAN's gap is 2.62 eV, and direct."]}, "run_times": {"this_calculation": ["The learned potential PET-MAD, first guess at the structure, which DFT may not use (22 atoms): 12 s on 4 vCPUs (AMD EPYC).", "r²SCAN single point, 3 runs (22 atoms): from 11 s to 25 s (both of those: 75 k-points) on 16 vCPUs, summing to 51 s.", "r²SCAN single point (22 atoms, 12 k-points): 40 s on 4 vCPUs (Intel Xeon).", "r²SCAN relaxation (22 atoms, 24 k-points, 5 steps): 24 s on 16 vCPUs (Intel Xeon).", "B3LYP relaxation (22 atoms, 12 k-points, 9 steps): 1.7 min on 16 vCPUs (AMD EPYC).", "r²SCAN single point with band energies (22 atoms, 18 k-points, bands at 52 k-points): 30 s on 16 vCPUs (Intel Xeon).", "r²SCAN single point with band energies (22 atoms, 18 k-points, bands at 5 k-points): 37 s on 4 vCPUs (Intel Xeon).", "B3LYP single point (22 atoms, 18 k-points): 22 s on 32 vCPUs (AMD EPYC).", "Together these used 73 vCPU-minutes."]}}